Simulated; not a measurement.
{"step": "HCl* → Cl* + H*", "covered_by": "Cl*, 14 in the cell, or 9.2 a nm²", "face": "TaSi₂(10-12)", "about": "Part of a network of reactions for the thermal atomic layer deposition of TaSi2 on itself. The slab was cut from the crystal at rev-vdW-DF2's lattice (a = 4.800, c = 6.586 Å), and is 7.6 Å thick, with its lowest 52% of atoms held and Si outermost. In rev-vdW-DF2 it had the lowest surface energy of 24 endings of 6 low-index faces that aren't polar, each in its smallest cell, at chemical potentials midway between those of the film's equilibria with its two neighbouring solids. In rev-vdW-DF2's tests of this slab with Cl, CO and an adatom, a finer k-mesh than the energies' moved an energy of adsorption by up to 0.009 eV (0.6%), a wider cell (where the site was the same) by 0.01 eV (0.7%), and more held layers by 0.06 eV (3.8%), where the percentages are of those energies' mean size.", "method": "Plane-wave PAW DFT in our DFT code. rev-vdW-DF2 made the structures and vibrations, from starts that learned potentials proposed, and r²SCAN+rVV10, optB88-vdW and RPBE are single points on those structures. optB88-vdW is close kin to rev-vdW-DF2, so their agreement shows little. RPBE has no dispersion, so it binds large fragments too weakly, to the slab and to each other. A star marks what is adsorbed. Energies are electronic, with no zero-point energy unless they say so. PET-MAD ran with D3 dispersion. The slab is Ta27Si60, with its lowest 45 atoms held, in a cell of 1.53 nm² by 25 Å, with a dipole correction. Its k-mesh is 2×2 shifted for structures and 3×3 shifted for energies, which are extrapolated from a Gaussian smearing of 0.2 eV. Each energy had a search for lower electronic states. rev-vdW-DF2's also tested for a magnet, and the other methods have spin only where it found one. In a bond or a structure the slab's atoms are marked (s) and the layer's (l), and z is from the slab's highest atom under the layer alone. Atoms count as bonded within 1.22 times the sum of their covalent radii plus 0.1 Å, and hollows of different stacking aren't told apart. Wavenumbers are with the slab held still, so by the reduced mass the stretch of a bond to one of its atoms is too low, by up to about half where that atom is much the lighter. The layer is held still too, so the stretch of a heavy atom's bond to one of its light atoms can be several times too low. The layer's copies are spectators, and whatever the equation names is added to them. Every structure has that same count, which stay whole on the slab but are arranged anew, and its energy is taken against the layer alone, as its own search arranged it, which needn't be the lowest way. What is added can squeeze the spectators into the rest of a small cell, which can cost more than on a wide face at this coverage. Only a metal atom that is added, bare or in a complex, may bond to spectators, and not if one of its ligands is their like. Any other bond to one counts as another species, and so as another step. Whether such a layer would form, or last at a process's temperature, isn't tested here. Each reactant and product is at its lowest found, in a cell of its own with the whole layer.", "the_layer_alone_in_rev-vdW-DF2": {"copies_by_their_bonds": {"Cl to 1 Si and 1 Ta": 8, "Cl to 1 Si": 6}, "it_rebuilds_the_face": "It moves atoms of the slab by up to about 1.4 Å."}, "search": "The learned potential PET-MAD began 18 scans and 40 guesses with the bonds half made, tried tops in 80 further arrangements of the spectators, and refined the lowest. DFT tried 3 of its lowest paths, and a lower one may exist. Moves between sites, of the spectators too, are taken to be faster than the step.", "known_errors": ["Against 15 barriers of small molecules on Ru, Rh, Ir and NiAl, derived from measurements (three are those of functionals that match molecular beams, one of them RPBE), the mean absolute error was 0.41 eV (46% of the mean size) in rev-vdW-DF2, 0.50 (55%) in r²SCAN+rVV10, 0.35 (39%) in optB88-vdW and 0.16 (18%) in RPBE. On average rev-vdW-DF2 put the 7 from the gas 0.56 eV (77%) too low, the 5 splittings on the surface 0.29 eV (31%) too low and the 3 recombinations 0.28 eV (22%) too high. In rev-vdW-DF2, 29 differences between them of over 0.2 eV (0.87 on average) were 58% off, and 86% had the right sign. So rev-vdW-DF2 missed our pass mark (0.2 eV and 25%, with differences under 50% off and 85% right in sign). RPBE met it. Trends between faces are barely tested. No measured case had a halogen, a precursor or a large ligand, or was on Mo or a silicide.", "That check is of clean faces. Among spectators only two values were checked, water's binding among O on Ru and CO's barrier to burning among O on Rh (with 0.44 of a layer, against the measured 0.5), and the mean absolute error was 0.18 eV (20% of the mean size) in rev-vdW-DF2, 0.33 (37%) in r²SCAN+rVV10, 0.18 (21%) in optB88-vdW and 0.27 (30%) in RPBE. These are too few for a pass.", "A lower arrangement may exist. A fragment that is no step's reactant has seldom had such a start.", "Of 161 random states and tops on covered faces, a search twice as long from another seed found one lower by over 0.1 eV for 29 (18%), by 1.12 eV at most, and only a higher one for 25. It found one for 1 of the 2 that had none.", "In 14 random cases with no spin in the narrower cells, VASP's r²SCAN+rVV10 gave the saddles' heights over their two ends within 0.008 eV of this program's on average (1.0% of their mean size), and 0.04 eV at worst."], "outcome": "The top is a saddle that was converged on DFT's forces, with a negative curvature along its mode. DFT relaxations from its two sides gave the structures before and after it. Those could stop at 0.05 eV/Å, so either may be a shelf and no true minimum.", "top_above_the_reactants_eV": {"covered": {"rev-vdW-DF2": 1.25, "r²SCAN+rVV10": 1.24, "optB88-vdW": 1.4, "RPBE": 1.96, "range": "0.72 eV, 49% of their mean size (0.16 eV without RPBE)"}, "clean": {"rev-vdW-DF2": 0.09, "r²SCAN+rVV10": 0.08, "optB88-vdW": 0.12, "RPBE": 0.18}}, "top_above_the_free_molecule_eV": {"covered": {"rev-vdW-DF2": 1.04, "r²SCAN+rVV10": 1.02, "optB88-vdW": 1.13, "RPBE": 2.0, "range": "0.98 eV, 76% of their mean size (0.11 eV without RPBE)", "signs": "agree"}, "clean": {"rev-vdW-DF2": -0.15, "r²SCAN+rVV10": -0.16, "optB88-vdW": -0.16, "RPBE": 0.19}}, "top_above_the_products_eV": {"covered": {"rev-vdW-DF2": 1.31, "r²SCAN+rVV10": 1.15, "optB88-vdW": 1.44, "RPBE": 1.31, "range": "0.29 eV, 22% of their mean size (0.29 eV without RPBE)"}, "clean": {"rev-vdW-DF2": 1.56, "r²SCAN+rVV10": 1.75, "optB88-vdW": 1.54, "RPBE": 1.31}}, "reaction_energy_eV": {"covered": {"rev-vdW-DF2": -0.06, "r²SCAN+rVV10": 0.09, "optB88-vdW": -0.04, "RPBE": 0.66, "range": "0.72 eV, 339% of their mean size (0.15 eV without RPBE)", "signs": "differ"}, "clean": {"rev-vdW-DF2": -1.46, "r²SCAN+rVV10": -1.68, "optB88-vdW": -1.41, "RPBE": -1.14}}, "rise_of_the_top_from_the_clean_face_eV": {"rev-vdW-DF2": 1.19, "r²SCAN+rVV10": 1.18, "optB88-vdW": 1.29, "RPBE": 1.81, "range": "0.63 eV, 46% of their mean size (0.11 eV without RPBE)", "signs": "agree"}, "rates": {"about": "By transition-state theory, at kT/h over the highest in free energy of the top and the two sides, with no tunnelling, diffusion or count of equivalent paths. Where two fragments meet, a constant is per site, and is to be multiplied by both coverages. The adsorbate's atoms vibrate harmonically on a rigid slab, with imaginary modes and those under 50 cm⁻¹ raised to that, which understates the entropy of what is loosely bound. They leave out the layer's own vibrations and the entropy of its arrangements.", "°C": [200, 300, 400], "forward": {"rev-vdW-DF2_zero_point_change_to_the_top_eV": -0.03, "rev-vdW-DF2_prefactor_over_the_top_at_300_°C_per_s": "3.1e+11", "log10_rate_constant_per_s": {"rev-vdW-DF2": [-1.5, 0.8, 2.4], "r²SCAN+rVV10": [-1.3, 0.9, 2.5], "optB88-vdW": [-3.0, -0.5, 1.3], "RPBE": [-9.0, -5.5, -3.0], "range": [7.7, 6.4, 5.5], "range_without_RPBE": [1.7, 1.4, 1.2]}}, "backward": {"rev-vdW-DF2_zero_point_change_to_the_top_eV": -0.08, "rev-vdW-DF2_prefactor_over_the_top_at_300_°C_per_s": "2.5e+13", "log10_rate_constant_per_s": {"rev-vdW-DF2": [0.1, 2.5, 4.2], "r²SCAN+rVV10": [1.9, 3.9, 5.4], "optB88-vdW": [-1.2, 1.4, 3.3], "RPBE": [0.2, 2.6, 4.3], "range": [3.1, 2.5, 2.1], "range_without_RPBE": [3.1, 2.5, 2.1]}}, "from_the_gas": {"about": "Of an ideal gas that is trapped at every collision, and then either leaves or takes this step, on 15 sites a nm². It assumes a free way to where the path begins, which may be a ready hole in the layer, so the real chance may be orders of magnitude lower.", "collisions_per_site_and_s_at_10_Pa": [13000.0, 12000.0, 11000.0], "log10_chance_per_collision_if_the_way_in_is_free": {"rev-vdW-DF2": [-13.6, -11.6, -10.1], "r²SCAN+rVV10": [-13.4, -11.4, -10.0], "optB88-vdW": [-14.6, -12.4, -10.9], "RPBE": [-23.9, -20.1, -17.4], "range": [10.5, 8.7, 7.4], "range_without_RPBE": [1.2, 1.0, 0.9]}}}, "in_rev-vdW-DF2": {"apart": {"HCl*": "it lies clear of the slab", "Cl*": "Cl to 1 Si and 1 Ta", "H*": "H to 1 Si and 1 Ta"}, "along_the_path": {"before": {"eV_against_the_top_on_the_structures_mesh": -0.19, "parting_Cl1–H2_Å": 1.3, "bonded": "Cl to 1 Ta"}, "top": {"eV_against_the_top_on_the_structures_mesh": 0.0, "parting_Cl1–H2_Å": 1.36, "bonded": "Cl to 1 Ta"}, "after": {"eV_against_the_top_on_the_structures_mesh": -0.85, "parting_Cl1–H2_Å": 2.44, "bonded": "Cl to 1 Si and 1 Ta; H to 1 Si and 1 Ta"}}, "at_the_top": {"bonds_to_the_slab_Å": {"Cl1–Ta(s)": [2.79]}, "own_bonds_Å": {"Cl1–H2": 1.36}, "bader_charge_e": -0.07, "bader_charges_e": {"Cl1": -0.3, "H2": 0.23}, "work_function_eV": {"the_layer_alone": 5.46, "with_it": 5.33}, "wavenumbers_cm-1": "471i 113 139 180 373 2053", "to_the_nearest_spectators_Å": ["Cl1–Cl(l) 3.10", "H2–Cl(l) 3.16", "Cl1–Cl(l) 3.19"], "structure_Å": "Cl1 0.00 0.00 1.35; H2 1.01 -0.62 0.68; Ta(s) -0.24 -0.45 -1.39; Cl(l) -2.67 -1.57 1.51; Cl(l) 3.65 -2.21 0.00; Cl(l) 1.49 2.78 0.85"}}, "doubts": ["Some of these results are doubtful; see the notes after them."], "notes_on_the_results": {"doubts": ["HCl*, with the layer, moves an atom of the slab by about 1.41 Å, so it doesn't simply lie on the face as that was cut.", "Cl*, with the layer, moves an atom of the slab by about 1.52 Å, so it doesn't simply lie on the face as that was cut.", "In rev-vdW-DF2 2 of 5 starts of Cl* didn't stay as they were. The lowest of those moved an atom of the surface by 2.3 Å, 0.40 eV below the given state, which may be short-lived.", "H*, with the layer, moves an atom of the slab by about 1.41 Å, so it doesn't simply lie on the face as that was cut.", "The top, with the layer, moves an atom of the slab by about 1.41 Å, so it doesn't simply lie on the face as that was cut.", "The layer itself may not last. In rev-vdW-DF2 a structure of it in which one of the slab's atoms left its site lay 0.32 eV lower, and was set aside."]}, "run_times": ["a search for a fragment's layers with the learned potential PET-MAD (108 atoms): 3,490 s on 16 vCPUs (AMD EPYC).", "anneals by molecular dynamics, and relaxations with a learned potential, and not DFT (101 atoms): 125 s on one shared H100.", "relaxations with a learned potential, and not DFT (101 atoms): 1 s on one shared H100.", "rev-vdW-DF2 relaxation of a slab in our DFT code, 5 runs (101 atoms): 120 to 247 s each on 16 vCPUs (AMD EPYC, Intel Xeon).", "rev-vdW-DF2 single point on a slab in our DFT code, with a search for lower electronic states, 3 runs (101 to 103 atoms): 53 to 414 s each on 16 vCPUs (AMD EPYC).", "a search for a fragment's poses with the learned potential PET-MAD (89 atoms): 160 s on 16 vCPUs (AMD EPYC).", "a search for a step's saddles with the learned potential PET-MAD, 2 runs (89 to 103 atoms): 1,700 to 2,566 s each on 16 vCPUs (AMD EPYC).", "a search for a fragment's poses among spectators with the learned potential PET-MAD (103 atoms): 873 s on 16 vCPUs (Intel Xeon).", "rev-vdW-DF2 search for a saddle and its ends in our DFT code, with the learned potential PET-MAD choosing the steps (103 atoms): 6,927 s on 16 vCPUs (Intel Xeon).", "r²SCAN+rVV10 single point on a slab in our DFT code, with a search for lower electronic states, 2 runs (101 to 103 atoms): 197 to 291 s each on 16 vCPUs (AMD EPYC).", "optB88-vdW single point on a slab in our DFT code, with a search for lower electronic states, 2 runs (101 to 103 atoms): 83 to 100 s each on 16 vCPUs (AMD EPYC, Intel Xeon).", "RPBE single point on a slab in our DFT code, with a search for lower electronic states, 2 runs (101 to 103 atoms): 56 to 63 s each on 16 vCPUs (AMD EPYC).", "rev-vdW-DF2 force constants of an adsorbate by finite differences in our DFT code (103 atoms): 385 s on 16 vCPUs (Intel Xeon)."]}